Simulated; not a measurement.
{"formula": "Ga7BN8", "space_group": "Cm", "property": "barrier to an ion's migration", "of": {"ion": "Ga", "charge": 3, "mechanism": "vacancy", "path": "the easiest"}, "method": {"name": "r²SCAN in a supercell, on paths from nudged elastic bands in the learned potential PET-MAD", "program": "The DFT code, with UPET 0.3.1 and ASE 3.30 for the paths"}, "notes": ["The barrier is the least energy, above the lowest form of one isolated vacancy, at which the hops that were found join into an endless path. The energy to make the vacancy, its binding to other defects, and zero-point motion are left out.", "The potential's own values come from structures that the learned potential PET-MAD relaxed and DFT didn't. The potential was trained on r²SCAN, and has no notion of charge.", "The limiting hop is that of DFT's path, and needn't be the one that sets the potential's own barrier.", "An element's sites are numbered in the order in which the structure lists them.", "Fixed settings of the search for hops, unless a run says otherwise: BFGS relaxes the defect's forms to 0.015 eV/Å or for 150 steps, whichever comes first. A band starts with 5 to 9 images between its ends, and has springs of 1 eV/Å² and the improved tangent. FIRE moves it to 0.3 eV/Å or for 25 steps, and then, with its top image climbing and looser limits for the others, to 0.04 eV/Å or for 80 steps. A band that passes a resting place is split there. A top image that hasn't settled is then moved on its own, by BFGS. A hop is given up if its ends relax to other places, if over 0.12 eV/Å is left on its top image, or if an atom jumps over 2.2 Å between images. In a larger cell BFGS relaxes each form and saddle to 0.01 eV/Å or for 110 steps, with a saddle kept from moving along its band. Any band still running 120 minutes into the search is stopped, and so is any relaxation at 180 minutes.", "Fixed settings of DFT's correction of a hop: it takes up to 10 quasi-Newton steps, which start from the potential's force constants and move no atom over 0.2 Å. They end once the next is predicted to change the energy by under 0.02 eV, or 0.06 after the last that is allowed, and that change is added. A saddle whose first forces reach 0.15 eV/Å (rms) is also tested by a step off it, if any step is left.", "The remaining notes are on the crystal's structure and ground state.", "The gap in r²SCAN is typically 20 to 30% too narrow, by our tests."], "caution": "Some of these results are doubtful; see the notes after them.", "values": {"barrier_eV": 1.78, "path_crosses_the_crystal": "along b", "hops_calculated_in_DFT": [{"between": "Ga4 and Ga4", "length_Å": 3.1, "direction": "along b", "saddle_above_the_lowest_form_eV": 1.76}, {"between": "Ga5 and Ga4", "length_Å": 3.11, "saddle_above_the_lowest_form_eV": 1.78}], "neighbours_of_the_moving_ion": {"at_the_limiting_saddle": "2 N at 1.78 to 1.87 Å, 2 more N at 2.23 to 2.39 Å and 1 B at 2.45 Å", "nearest_other_atom_there": "N at 2.86 Å", "nearest_N_there_had_they_not_moved": "1.56 to 1.67 Å", "nearest_N_when_it_is_on_its_lattice_site": "4 at 1.89 to 1.98 Å"}, "by_the_learned_potential_alone": {"barrier_without_size_correction_eV": 1.67, "energies_along_the_limiting_hop_without_size_correction_eV": [0.16, 0.25, 0.28, 0.67, 1.62, 0.74, 0.48], "limiting_hop_bows_by_Å": 0.5}}, "structure": {"cell": {"a": 10.127, "b": 6.215, "c": 7.377, "beta": 133.1}, "sites": [["Ga", "2a", 0, 0, 0], ["Ga", "2a", 0.0972, 0, 0.6761], ["Ga", "2a", 0.5184, 0, 0.0025], ["Ga", "4b", 0.2661, 0.2506, 0.5136], ["Ga", "4b", 0.3446, 0.2446, 0.1737], ["B", "2a", 0.5934, 0, 0.6744], ["N", "2a", 0.3287, 0, 0.0038], ["N", "2a", 0.4301, 0, 0.6711], ["N", "2a", 0.792, 0, 0.9683], ["N", "2a", 0.9101, 0, 0.6752], ["N", "4b", 0.0777, 0.2775, 0.5267], ["N", "4b", 0.1548, 0.2452, 0.1754]], "relaxed_in": "r²SCAN", "starting_structure": "an ordered model of a disordered alloy, made by putting other elements into a structure from the Materials Project or the Crystallography Open Database and relaxing it with the learned potential PET-OMat"}, "ground_state": {"method": "r²SCAN", "program": "dft", "energy_above_hull_meV_per_atom": 136, "magnetic_order": "none"}, "notes_on_the_results": {"notes": ["The supercell has 64 atoms and repeats every 9.6 Å, with the crystal's lattice held. The vacancy is made by removing Ga³⁺, against a uniform background charge, so no polaron goes with it. A real vacancy may take a lower charge than that.", "As the potential relaxes it in this supercell, without DFT, the vacancy is lowest at Ga5. It is 0.36 eV higher at Ga2, 0.48 eV higher at Ga4, 0.64 eV higher at Ga1 and 0.73 eV higher at Ga3.", "The path also needs 1 other kind of hop, with a lower saddle, which this calculation left to the potential.", "The barrier isn't corrected for the strain between the defect and its periodic copies, which is often worth 0.1 eV. The potential's correction, from a cell of 320 atoms (14.8 Å), wasn't applied, since its energies, on structures that it relaxed and DFT didn't, shift there against each other by up to 0.38 eV, which is more than strain would explain, so the cell's size may matter more than usual. By a sum over point charges, the charge's interaction with its copies makes the barrier too high by about 1.5 eV divided by the static permittivity, which wasn't calculated.", "On the potential's vacancy and saddle, r²SCAN found forces of 0.47 eV/Å (rms). Relaxing them in r²SCAN moved atoms by up to 0.10 Å. That took 2 steps for the vacancy and 2 steps for the saddle.", "Joining hops into one network in all three directions takes 2.34 eV, by a calculation that rests partly on structures which only the potential relaxed.", "In the supercell the potential has 1.62 eV for the saddle that limits its own easiest path, and on the same structures, with no atom moved, a second potential, PET-OMat, has 1.43 eV.", "The search follows a limited number of forms and hops, and can miss a lower path. Of 31 candidate hops, 12 were followed to a saddle."]}, "run_times": {"this_property": ["The learned potential PET-MAD, relaxations and nudged elastic bands for a vacancy's hops (63 atoms, at least 12 paths, minima and saddles relaxed again with 319 atoms): 11 min on 16 vCPUs (Intel Xeon).", "The learned potential PET-MAD, finite-difference Hessian to precondition DFT's steps, 3 runs (63 atoms): 53 to 60 s each on 4 vCPUs (AMD EPYC), summing to 2.8 min.", "r²SCAN single point, 14 runs (63 atoms, 1 k-point, charged cell): 12 to 18 s each on 4 vCPUs (AMD EPYC), summing to 3.5 min.", "Together these used 3.3 vCPU-hours."]}}